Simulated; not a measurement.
{"formula": "Sr3PuN4", "space_group": "Fmm2", "property": "relaxed structure and formation energy", "method": {"name": "r²SCAN", "program": "dft", "known_error": "On compounds of Pa to Cm in our tests, with or without rVV10, it missed over 50 measured formation enthalpies by 0.07 to 0.08 eV per atom and 147 volumes by 2.2% on average."}, "notes": ["A learned potential took the relaxation's first steps, and DFT finished it. No distortion of lower symmetry was looked for, except any that an order of spins or orbitals brings, so the crystal may be unstable against one.", "The values with spin–orbit coupling rest on a further run, with no atom moved and the spins started along c. All the others leave it out. With Pa to Cm we haven't tested the coupling's effect on the formation energy against measurement, and it can differ much between functionals and between programs.", "The hull is built from a list of measured and predicted phases of these elements, in the same method. Most of those were relaxed by a learned potential and then loosely by DFT, which in a few left the potential's cell as it was.", "In our tests the cohesive energies of Th to Cm missed by up to 1 eV per atom.", "The density takes Pu's mass number as 244.", "A label such as Sr1 counts that element's sites, in the structure's order.", "Our list of phases has no other structure of this formula, so none was compared.", "A partly filled 5f shell has several states in r²SCAN, and a calculation can end in one that is up to 0.1 eV per atom above the lowest, with another gap and another ranking of the magnetic orders.", "The moments on plutonium are the spins alone, without the orbital moment, which opposes the spin and is usually as large or larger. The real moments on plutonium, and their order, may be quite different, or they may vanish.", "Plutonium has no stable isotope, so this crystal is radioactive.", "With spin–orbit coupling a gap in r²SCAN is usually too narrow, so it needn't be nearer the real one than the gap without.", "r²SCAN can choose the wrong magnetic order, or give one to a crystal that really has none."], "values": {"formation_energy_eV_per_atom": -1.042, "energy_above_hull_meV_per_atom": 3, "cohesive_energy_eV_per_atom": 4.51, "band_gap_eV": 0.12, "gap_is_direct": false, "least_direct_gap_eV": 0.68, "density_g_per_cm3": 6.68, "volume_Å3_per_atom": 17.5, "magnetic_order": "ferromagnetic", "kind_of_order_is_decided_in_this_method": true, "net_moment_μB_per_formula_unit": 2.0, "formation_energy_with_spin_orbit_eV_per_atom": -1.086, "band_gap_with_spin_orbit_eV": 0.0, "dimensions_of_bonding": 3, "is_polar": true, "nearest_neighbours_Å": {"Pu–N": 1.97, "Sr–N": 2.58}, "neighbours": {"Sr1": "6 N (2 at 2.60, 2 at 2.68 and 2 at 3.14 Å) [SrN₆ octahedron, uneven bonds, angles 75 to 104°]", "Sr2": "6 N (2 at 2.58, 2 at 2.68 and 2 at 2.69 Å)", "Pu": "6 N (2 at 1.97, 2 at 2.19 and 2 at 3.06 Å) [PuN₆ octahedron, uneven bonds, angles 84 to 97°]", "N1": "1 Pu at 1.97 Å and 5 Sr (2 at 2.68, 2 at 2.69 and 1 at 3.14 Å)", "N2": "2 Pu at 2.19 and 3.06 Å and 4 Sr (2 at 2.58, 1 at 2.60 and 1 at 2.68 Å)"}, "shortest_distances_of_other_pairs_Å": {"Sr–Pu": 3.58, "Sr–Sr": 3.64}, "lowest_mixture_of_other_formulas": [{"formula": "Sr4PuN5", "space_group": "I4", "share_of_atoms": 0.833, "formation_energy_eV_per_atom": -0.988, "structure_is_from": "Alexandria"}, {"formula": "SrPuN2", "space_group": "R-3m", "share_of_atoms": 0.167, "formation_energy_eV_per_atom": -1.328, "structure_is_by_analogy": true}], "energy_above_that_mixture_meV_per_atom": 3}, "structure": {"cell": {"a": 7.369, "b": 10.206, "c": 7.447}, "sites": [["Sr", "4a", 0, 0, 0], ["Sr", "8b", 0.25, 0.25, 0.2448], ["Pu", "4a", 0, 0, 0.481], ["N", "8c", 0, 0.1927, 0.4957], ["N", "8d", 0.2216, 0, 0.2856]], "relaxed_in": "r²SCAN", "before_relaxation": {"source": "a calculated one, made by putting other elements into a structure from the Materials Project or the Crystallography Open Database and relaxing it with the learned potential PET-OMat", "space_group": "Fmm2", "cell": {"a": 7.408, "b": 10.323, "c": 7.398}, "sites": [["Sr", "4a", 0, 0, 0], ["Sr", "8b", 0.25, 0.25, 0.2485], ["Pu", "4a", 0, 0, 0.4863], ["N", "8c", 0, 0.1928, 0.5006], ["N", "8d", 0.2189, 0, 0.2867]]}}, "notes_on_the_results": {"notes": ["Through its 6 N, Sr1 shares edges with 8 Sr and 4 Pu, and corners with 4 Sr (Sr–N–Sr 165°) and 2 Pu. Through its 6 N, Sr2 shares edges with 8 Sr and 4 Pu, and corners with 6 Sr (Sr–N–Sr 155 to 164°). Through its 6 N, Pu shares edges with 12 Sr, and corners with 2 Sr and 4 Pu (Pu–N–Pu 174°).", "The formation energy is relative to fcc Sr (ferromagnetic in r²SCAN, unlike the real metal; the moments lower that metal by about 8 meV per Sr atom), distorted δ-Pu (not its usual form, antiferromagnetic in r²SCAN, unlike the real metal) and N₂ molecules.", "The band gap is indirect, from the zone-boundary point k = (0, 1, 0) to the zone-boundary point k = (0, 0, 1). Both edges of the gap belong to the majority spin. The least direct gap within one spin lies at a point near k = (0.2, 0, 0). r²SCAN puts the filled 5f levels of plutonium too high and the empty ones too low, so the real gap may be much wider than r²SCAN's. Here k is in the reciprocal axes of the conventional cell.", "With spin–orbit coupling any gap is at most 0.05 eV."]}, "run_times": {"relaxation_and_ground_state": ["r²SCAN single point, 9 runs: from 16 s (8 atoms, 128 k-points, light settings) to 92 s (16 atoms, 64 k-points, spin-polarised, light settings) on 4 vCPUs (Intel Xeon), summing to 8.5 min.", "r²SCAN single point, 13 runs (spin-polarised): from 20 s (8 atoms, 75 k-points) to 5.7 min (32 atoms, 64 k-points, light settings) on 16 vCPUs, summing to 21 min.", "r²SCAN relaxation (8 atoms, 128 k-points, spin-polarised, 8 steps): 85 s on 16 vCPUs (Intel Xeon).", "r²SCAN single point with band energies, 2 runs (8 atoms, 8×8×8 k-mesh, spin-polarised): 29 s (bands at 15 k-points) and 38 s (bands at 148 k-points) on 16 vCPUs (Intel Xeon).", "r²SCAN single point with band energies (8 atoms, 96 k-points, bands at 15 k-points, spin-polarised): 35 s on 4 vCPUs (Intel Xeon).", "r²SCAN+SOC single point with band energies (8 atoms, 96 k-points, bands at 15 k-points): 35 s on 16 vCPUs (Intel Xeon).", "Together these used 7.0 vCPU-hours."]}}